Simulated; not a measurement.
{"formula": "BiOBr", "space_group": "P4/nmm", "property": "the electronic and static permittivities, Born charges and optical vibrations at Γ", "method": {"name": "the dielectric response, starting from the crystal as relaxed in PBE+D3", "program": "our DFT code", "run_in": "PBE+D3", "as_run": ["Our DFT code calculated the response to a field and the vibrations at Γ by perturbation theory in PBE+D3, for the relaxed crystal."], "by_quantity": ["birefringence: PBE+D3, of the electrons alone, at long wavelengths; in size", "refractive index: PBE+D3, of the electrons alone, at long wavelengths"], "in_general": "Perturbation theory gives the electronic permittivity and, except in most magnets, the Born charges. Where it can't take the ground state's functional, another stands in. Harmonic vibrations give the ions' part. Against measurements, r²SCAN's electronic permittivity was typically 5% off (HSE06's 2%), at worst 31% high or 66% low, and the top frequency 3%. Across 120 crystals, r²SCAN's static permittivity was typically 4% off below 20, and 21% above. Our DFT code gives the electrons' response and force constants. A repeat uses VASP. Our own scripts take slopes where runs give only forces or Berry phases, impose symmetry and sum rules, find the modes, and apply Gonze and Lee's formulas."}, "notes": ["Our DFT code calculated the response to a field and the vibrations at Γ by perturbation theory in PBE+D3, for the relaxed crystal."], "values": {"electronic_permittivity": 6.69, "static_permittivity": 41.8, "refractive_index": 2.587, "birefringence": 0.388, "lowest_optical_vibration_at_Γ_in_cm⁻¹": 63, "highest_vibration_at_Γ_without_the_longitudinal_shift_in_cm⁻¹": 451, "highest_vibration_at_Γ_with_the_longitudinal_shift_in_cm⁻¹": 502}, "structure": {"origin_choice": 2, "cell": {"a": 3.934, "c": 8.14}, "sites": [["Bi", "2c", 0.25, 0.25, 0.155], ["O", "2a", 0.75, 0.25, 0], ["Br", "2c", 0.25, 0.25, 0.6547]], "relaxed_in": "PBE+D3", "starting_structure": "a measured one from the Crystallography Open Database"}, "notes_on_the_results": {"notes": ["Electronic permittivity ε∞, with the ions held: 7.34 in the plane of a and b and 5.39 along c, with a mean of 6.69. Well below the gap and above the vibrations, the mean gives a refractive index of 2.587, and the birefringence is 0.388, with the lower index for a field along c.", "Born charges in e, as means over directions: Bi +4.88 (principal values +3.36, +5.65 and +5.65), O −3.06 (principal values −3.50, −3.50 and −2.18), Br −1.83 (principal values −2.15, −2.15 and −1.18).", "Static permittivity, with the ions free and the cell held: 57.7 in the plane of a and b and 9.99 along c, with a mean of 41.8. Of the 35.1 that the ions add to the mean, 28.0 comes from the vibration at 63 cm⁻¹ (kinetic energy 71% Br and 29% Bi) and 5.59 from that at 267 cm⁻¹ (94% O). The polar vibrations' mean frequency, weighted by what each adds and taken over inverse squares, is 69 cm⁻¹.", "Optical vibrations at Γ, without the longitudinal shift, in cm⁻¹: 63* (×2), 66 (×2), 89 (×2), 101*, 112, 160, 267* (×2), 371, 423 (×2), 451*. Those marked * are infrared-active. The lowest one's kinetic energy is 71% Br and 29% Bi, and the highest one's 95% O. With the field that a long polar wave brings, the highest frequency in any direction is 502 cm⁻¹."]}, "run_times": {"this_calculation": ["Our DFT code, PBE+D3 DFPT Γ-point phonons, permittivity and Born charges with their ground state (6 atoms, 128 k-points, 128-point k-mesh for the field's response in a reduced basis): 47 s on 4 vCPUs (AMD EPYC)."]}}